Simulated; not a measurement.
{"formula": "Hg3CdS4", "space_group": "I-42m", "property": "point defect", "of": {"defect": "In on Cd's site"}, "method": {"name": "HSE06 supercell at one k-point, with the atoms held where r²SCAN+rVV10 left them after a search in PBEsol, and corrected for its size", "program": "VASP 6.6.1, with our DFT code for the band gap and the permittivities, and pydefect 0.10.1 for the correction", "known_error": "Twenty donors' levels were 0.13 eV from measured ones on average, but the eight deeper than 0.1 eV were 0.3 off and the worst 1.2."}, "notes": ["Charges from +1 to −1 were calculated, in a supercell of 48 atoms whose images lie 11.0 Å apart. There, at one mean-value k-point, away from Γ, VASP relaxed eight defect structures with PBEsol, and then, with r²SCAN+rVV10, the best at each charge that the defect held. A relaxation stops, often at its first step in the second functional, once it is predicted to gain under 4 meV more in the first or 8 meV in the second, and that gain is counted. One that runs out of steps may have up to 50 meV left. The size correction (after Kumagai and Oba) uses a static permittivity of 18.3 to 18.4 by axis, from our DFT code's perturbation theory with r²SCAN. That functional gives this crystal a direct gap of only 0.24 eV, so the permittivity is a rough one, from a coarse k-mesh that avoids the points of high symmetry.", "A shallow level's depth isn't the hybrid's own, since the model takes its mass and permittivity from the study in r²SCAN.", "The remaining notes are on the crystal's structure and ground state.", "The ground state's two gaps alone don't show whether spin–orbit coupling has inverted the bands."], "caution": "Some of these results are doubtful; see the notes after them.", "structure": {"cell": {"a": 5.883, "c": 11.767}, "sites": [["Hg", "2a", 0, 0, 0], ["Hg", "4d", 0, 0.5, 0.25], ["Cd", "2b", 0, 0, 0.5], ["S", "8i", 0.2484, 0.2484, 0.3758]], "relaxed_in": "r²SCAN+rVV10", "starting_structure": "a calculated one from the Alexandria database"}, "values": {"host_band_gap_eV": 0.82, "stable_charges": [1, 0], "transition_levels": [{"charges": "+1/0", "above_valence_band_eV": 0.82, "below_conduction_band_eV": 0.0, "kind": "shallow donor"}]}, "ground_state": {"method": "r²SCAN+rVV10", "program": "our DFT code", "energy_above_hull_meV_per_atom": 35, "magnetic_order": "none"}, "notes_on_the_results": {"notes": ["VASP then ran HSE06 on two of the defect's structures and on the perfect cell, with the atoms held. Those are the states that were stable in r²SCAN or might become so, and the hybrid hasn't tested any other charge. The valence-band top is the perfect cell's highest level, moved by r²SCAN's step from its k-point to the true top, and the gap of 0.8 eV is HSE06's by our DFT code. These values leave out spin–orbit coupling, which narrows the ground state's gap by 0.05 eV.", "As the Fermi level rises through the gap, the defect's charge goes from +1 to 0. (+1/0) is shallow: no deeper state of its electron was found, and a hydrogen-like model with a calculated band mass of 0.07 free-electron masses binds it by under 0.01 eV. No negative state was found to be stable in the gap.", "Counting from the valence-band top, the study from r²SCAN+rVV10's energies, in the same gap, has (+1/0) shallow, under 0.01 eV from the conduction-band bottom by a hydrogen-like model.", "At a charge of +1, it has 4 S at 2.46 Å, where Cd had 4 S at 2.53 Å.", "In HSE06 some of the charge is in a band at a charge of 0, so that state is left out.", "At a charge of −1 the extra electrons spread widely from each of the search's usual starting structures that settled in PBEsol, whose conduction band lies too low. So three distorted starting structures were relaxed again at a k-point where that band lies 0.45 eV higher. The lowest structure that kept those electrons localised was relaxed in r²SCAN+rVV10 at the usual k-point, but gave no such state there. A DX centre isn't ruled out.", "These further numbers aren't settled. A state at a charge of 0 isn't counted, since some of the charge is in a band. If it is counted, then by HSE06's own states, at +1 and 0, (+1/0) lies 1.14 eV inside the conduction band. The energy of so spread an electron depends on the cell. At its one k-point, the perfect crystal's lowest empty level lies 1.40 eV above the conduction-band bottom, and the electron gains up to 0.11 eV by exchange with itself.", "With so narrow a gap in r²SCAN the bands are far from parabolic, so the band mass is rough, and so is a shallow level's depth. Only the nearest neighbours are listed, so longer bonds may be left out.", "The remaining notes are on the crystal's structure and ground state.", "In r²SCAN+rVV10, a gap as narrow as this crystal's is often half the real one, or less."]}, "run_times": {"this_property": ["Our DFT code, r²SCAN single point, 2 runs (8 atoms): 7 s (200 k-points) and 10 s (75 k-points) on 4 vCPUs.", "Our DFT code, r²SCAN single point with band energies, 3 runs (8 atoms): from 7 s (147 k-points, bands at 3 k-points) to 22 s (147 k-points, bands at 70 k-points) on 4 vCPUs, summing to 37 s.", "Our DFT code, HSE06 single point (8 atoms, 75 k-points): 35 s on 16 vCPUs (AMD EPYC).", "Our DFT code, HSE06 single point with band energies (8 atoms, 75 k-points, bands at 3 k-points): 58 s on 16 vCPUs (AMD EPYC).", "Our DFT code, r²SCAN DFPT permittivity and Born charges with their ground state (8 atoms, 75 k-points): 9.1 min on 4 vCPUs (AMD EPYC).", "Our DFT code, r²SCAN DFPT Γ-point phonons with their ground state (8 atoms, 75 k-points): 7.1 min on 16 vCPUs (AMD EPYC).", "pydefect, finite-size charge corrections, 9 runs: 2 to 3 s each on 4 vCPUs, summing to 20 s.", "Its runs, timed or not, include those on the perfect crystal, and the semilocal search for the defect's structures."]}}